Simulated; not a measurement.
{"formula": "ScInSe2", "space_group": "R3m", "property": "doping limits", "method": {"name": "r²SCAN+rVV10 supercells of the charged native defects, at one k-point, corrected for their size, and set against HSE06's band edges", "program": "VASP 6.6.1, with our DFT code for the band edges and the permittivity, and pydefect 0.10.1 for the correction", "known_error": "Where two crystals' limits differed by 0.75 eV or more, the one with the lower value had reached the higher measured carrier density in 26 of 26 p-type pairs, mostly against three oxides, and 36 of 47 n-type ones, and in wide gaps the limits can be too hopeful by 0.7 eV or more."}, "notes": ["A limit is the Fermi level at which the first of these native defects costs nothing, and says nothing of whether a dopant dissolves or is shallow."], "caution": "The crystal's structure or ground state is in some doubt; see the notes after the results.", "structure": {"cell": {"a": 3.869, "c": 23.192}, "sites": [["Sc", "3a", 0, 0, 0], ["In", "3a", 0, 0, 0.168], ["Se", "3a", 0, 0, 0.3999], ["Se", "3a", 0, 0, 0.6007]], "relaxed_in": "r²SCAN+rVV10", "starting_structure": "a calculated one from the Alexandria database"}, "values": {"host_band_gap_eV": 0.4, "p_type_limit_above_valence_band_eV": -0.74, "n_type_limit_below_conduction_band_eV": 0.4, "growth_for_these_limits": "the only one that competing phases leave"}, "ground_state": {"method": "r²SCAN+rVV10", "program": "our DFT code", "energy_above_hull_meV_per_atom": 46, "magnetic_order": "none"}, "notes_on_the_results": {"notes": ["The limits are from vacancies of Sc, In and Se; interstitial Sc, In and Se; the antisites Se on Sc, Se on In, Sc on Se, Sc on In, In on Se and In on Sc. Net charges are in brackets, with any spin. With its electrons paired, each is taken at its usual charges, or, if it has none, at growing charges of both signs, up to one that is too great for it, and beyond 4 only as far as its ions' full charges lead. Unpaired electrons are tried where one of those states has a level for them. A listed state needn't be the defect's stable one anywhere in the gap, and at a high charge may include carriers that the host traps beside it. The supercell has 48 atoms, and its images lie 11.2 Å apart. There, at one mean-value k-point, away from Γ, VASP relaxed 85 defect structures with PBEsol, and then, with r²SCAN+rVV10, each defect's best at each charge that it held. A relaxation stops, often at its first step in the second functional, once it is predicted to gain under 4 meV more in the first or 8 meV in the second, and that gain is counted. One that runs out of steps may have up to 50 meV left. The size correction (after Kumagai and Oba) uses a static permittivity of 31 to 83 by axis. That permittivity may not be converged.", "Aligned by the mean electrostatic potential, HSE06's valence-band top lies 0.08 eV below r²SCAN+rVV10's, and its conduction-band bottom 0.24 eV above r²SCAN+rVV10's, whose gap is 0.08 eV with the supercell's settings. The chemical potentials are bounded by the crystal's competing phases, calculated in our DFT code with r²SCAN+rVV10 at 0 K. Any lower form of its own formula is ignored. These energies put the crystal 46 meV per atom above its competing phases of other formulas, so it is taken as level with them, which narrows the chemical potentials' range or fixes them.", "p-type limit: −0.74 eV, counted from the valence-band top into the gap, and so inside the band. Only with the Fermi level there would interstitial In (3+) cost nothing. This is with chemical potentials, counted from the elements at 0 K, of −2.98 eV for Sc, 0.00 eV for In and −1.31 eV for Se, in equilibrium with elemental In, solid InSe from the Materials Project and solid Sc₂Se₃ from the Materials Project.", "In that growth, with the Fermi level at the valence-band top, the formation energies, in the order in which the donors would pin it, are 2.23 eV for interstitial In (3+), 0.78 eV for interstitial In (+), 2.41 eV for In on Se (3+), 2.61 eV for interstitial Sc (3+), 1.76 eV for interstitial In (2+, spin 1/2), 2.11 eV for Sc on In (2+), 2.29 eV for the Se vacancy (2+), 2.39 eV for In on Se (2+, spin 1/2), 6.02 eV for Sc on Se (5+), 2.93 eV for interstitial Sc (2+, spin 1/2), 6.02 eV for Sc on Se (4+, spin 1/2), 4.93 eV for Sc on Se (3+), 2.10 eV for Sc on In (+, spin 1/2), 2.14 eV for In on Se (+), 4.81 eV for Sc on Se (2+, spin 1/2), 3.17 eV for Se on In (+), 5.12 eV for Se on Sc (+) and 5.26 eV for Sc on Se (+, spin 1). Where a defect costs more at a greater charge, by these energies it never takes that charge with the Fermi level in the gap. Interstitial In (3+) has 3 Se at 2.67 Å and 3 In at 2.83 to 2.91 Å, and 3 In atoms have moved 0.7 Å off their sites.", "n-type limit: 0.40 eV, counted from the conduction-band bottom into the gap. With the Fermi level there, the In vacancy (−) costs nothing. This is in the same growth.", "In that growth, with the Fermi level at the conduction-band bottom, the formation energies, in the order in which the acceptors would pin it, are −0.40 eV for the In vacancy (−), −0.21 eV for the Sc vacancy (3−), 1.64 eV for Se on Sc (5−), 1.23 eV for In on Se (3−), 1.00 eV for interstitial Se (2−), 2.11 eV for Se on Sc (4−, spin 1/2), 1.97 eV for Se on Sc (3−), 1.55 eV for In on Se (2−, spin 1/2), 1.69 eV for In on Se (−), 4.77 eV for Sc on Se (2−, spin 1/2), 3.84 eV for Se on Sc (−) and 6.18 eV for Sc on Se (−). Where a defect costs more at a greater charge, by these energies it never takes that charge with the Fermi level in the gap. For a lower form of Se on Sc (5−), a lower form of Sc on Se (−) and Sc on Se (3−) there is only a rough estimate from PBEsol, by which each would pin the Fermi level later. Around the In vacancy (−), its 6 nearest Se (at first 3.21 to 3.24 Å away) move by under 0.05 Å on average, its 6 nearest In (at first 3.87 Å away) move about 0.05 Å inwards, and its nearest Sc (at first 3.90 Å away) moves about 0.1 Å inwards.", "Se on Sc (3+), Se on Sc (2+), Se on In (3+) and Se on In (2+) are left out, since each doesn't hold that charge here, and takes electrons from the valence band or from distant atoms. The Se vacancy (2−), the Se vacancy (−), In on Sc (2−) and In on Sc (−) are left out, since each doesn't hold that charge here, and gives electrons to the conduction band or to distant atoms. Whether a defect holds a charge was tested only in PBEsol or r²SCAN, so a state that is left out might be held with the Fermi level between r²SCAN's band edge and HSE06's. The p-type limit lies beyond r²SCAN's own band edge, so such a state could pin the Fermi level sooner. A hole or an electron in a wide orbital that is made of a band's own states is taken to move with that band's edge from r²SCAN to HSE06. The formation energies above include that change, which is 0.24 eV for interstitial Sc (2+, spin 1/2), 0.08 eV for interstitial In (2+, spin 1/2), 0.16 eV for Se on In (+), 0.24 eV for Sc on Se (+, spin 1), 0.24 eV for Sc on Se (4+, spin 1/2) and 0.48 eV for Sc on Se (−). Far inside a band, a charge state that wasn't calculated can form first. So may one that the defect doesn't hold at the band's edge. Such a limit can therefore be too hopeful, by up to about 1 eV.", "The remaining notes are on the crystal's structure and ground state.", "Another structure of this formula, one built by analogy with a form of TlScSe₂, in space group R-3m, lies 10 meV per atom below the crystal.", "In r²SCAN+rVV10, a gap as narrow as this crystal's is often half the real one, or less."]}, "run_times": {"this_property": ["Our DFT code, r²SCAN single point, 3 runs (4 atoms): from 7 s (100 k-points) to 36 s (2,646 k-points) on 4 vCPUs (AMD EPYC), summing to 52 s.", "Our DFT code, r²SCAN single point with band energies, 3 runs (4 atoms, 256 k-points): from 11 s (bands at 19 k-points) to 20 s (bands at 151 k-points) on 4 vCPUs (AMD EPYC), summing to 43 s.", "Our DFT code, HSE06 single point with band energies (4 atoms, 196 k-points, bands at 2 k-points): 53 s on 16 vCPUs (AMD EPYC).", "Our DFT code, r²SCAN single point with band energies (4 atoms, 256 k-points, bands at 4 k-points): 7 s on 4 vCPUs (AMD EPYC).", "Our DFT code, r²SCAN DFPT Γ-point phonons, permittivity and Born charges with their ground state (4 atoms, 256 k-points, 500-point k-mesh for the density and further k-points of its own for the field's response): 35 s on 16 vCPUs (AMD EPYC).", "Our DFT code, r²SCAN DFPT Γ-point phonons with their ground state (4 atoms, 1,323 k-points): 27 s on 16 vCPUs (AMD EPYC).", "pydefect, finite-size charge corrections, 118 runs: 2 to 4 s each on 4 vCPUs, summing to 4.7 min.", "Its runs, timed or not, include those on the perfect crystal, and any on an element, but not those behind its hull of competing phases."]}}